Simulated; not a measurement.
{"material": "amorphous Sn₃₈Zn₃₄Ga₂₈ oxide", "family": "amorphous oxide semiconductors", "design": {"base": "Sn", "second": "Zn", "second_percent": 34, "third": "Ga", "third_percent": 28, "fourth": null, "fourth_percent": 0}, "nominal_atomic_percent": {"Ga": 11.11, "O": 60.32, "Sn": 15.08, "Zn": 13.49}, "method": "One cell of this glass, which learned potentials quenched from the melt and DFT then relaxed. One cell's values scatter about the glass's. Springs kept the hot anions from pairing. So fast a quench leaves more disorder than a real glass has, and the composition may really crystallise or unmix. VASP then calculated the cells in r²SCAN+rVV10 at one k-point, without spin. A cell counts as relaxed if no force is over 0.15 eV/Å. A learned potential proposes how the ions follow a strain or a field, and directions in which it slides are pinned. That can leave one cell's modulus a fifth too high. The moduli are Voigt's averages, an upper bound. Neighbours are counted within 1.32 times the cation's usual distance to its three nearest anions, and their means are over the cations. The mean bond length averages each kind of bond's median. The formation energy is from the elements' crystals and molecules, whose runs had their own cutoff and k-meshes, with no correction. The electrons' responses are plain r²SCAN's. The spectrum is of independent electrons on a finer mesh, with the empty bands raised by HSE06's shift. Tauc's line is fitted where α is 30,000 to 200,000 per cm, and no gap is given where it ends well below the cells' lowest transitions. The index is at 633 nm, from ε∞ in a finite field, with that spectrum's dispersion.", "check_against_measurements": {"summary": "Against measurements on dense films and bulk glasses of oxides and oxynitrides, this method's mean error, and its root-mean-square error in a change, were: density 1% low and 5% (45 cases); Young's modulus 18% low and 21% (29 cases); index 1% high and 3% (34 cases); dielectric constant κ 3% low and 37% (76 cases); Tauc gap 13% low and 23% (31 cases, and 1 with no value). Over amorphous materials of all sorts, they were 1% high and 2% for 50 bond lengths, and 1% high and 13% for 53 coordination numbers. No formation energy or thermal conductivity was compared.", "properties": {"density": {"bar": "met", "least_change_taken_as_resolved": "12%"}, "Young's modulus": {"bar": "missed, with an error in a change of 21% (23% among films), against a bar of 11% and 64% for predicting no change", "least_change_taken_as_resolved": "26%"}, "refractive index": {"bar": "missed, with an error in a change of 4.1% among films, against a bar of 3.5% and 19% for predicting no change", "least_change_taken_as_resolved": "7%"}, "dielectric constant κ": {"bar": "missed, with an error in a change of 37% (45% among films), against a bar of 15% and 90% for predicting no change", "least_change_taken_as_resolved": "57%"}, "mean bond length": {"bar": "missed, with an error in a change of 2.7% among films, against a bar of 2% and 22% for predicting no change", "least_change_taken_as_resolved": "4%"}, "mean coordination number": {"bar": "missed, with an error in a change of 13% (15% among films), against a bar of 10% and 69% for predicting no change", "least_change_taken_as_resolved": "17%"}}}, "atoms_in_the_cell": {"Ga": 12, "O": 61, "Sn": 15, "Zn": 13}, "density_g_per_cm3": 6.013, "youngs_modulus_gpa": 128.249, "mean_coordination": 5.075, "mean_bond_length_angstrom": 2.012, "formation_energy_ev_per_atom": -1.781, "bulk_modulus_gpa": 111.845, "shear_modulus_gpa": 48.992, "failures": [], "structure_from_the_learned_potential": {"cubic_cell_side_angstrom": 10.705, "positions_angstrom": {"Ga": [[9.365, 5.288, 0.024], [0.857, 7.375, 0.64], [7.375, 4.599, 8.898], [1.632, 5.453, 3.228], [1.502, 1.717, 2.825], [10.461, 10.14, 1.302], [10.096, 0.59, 4.352], [2.651, 7.205, 8.73], [4.725, 6.497, 2.712], [5.383, 6.705, 7.813], [10.704, 4.319, 8.364], [2.729, 4.652, 7.548]], "O": [[6.029, 0.455, 1.579], [5.824, 5.509, 9.137], [1.745, 8.249, 9.987], [3.739, 6.255, 7.018], [8.86, 0.95, 7.055], [6.88, 1.944, 5.313], [3.051, 2.862, 0.016], [7.119, 9.21, 6.233], [2.794, 5.451, 9.383], [7.953, 7.277, 3.976], [7.736, 2.746, 2.467], [2.965, 9.432, 4.513], [7.714, 4.392, 0.04], [7.177, 3.307, 7.595], [2.504, 3.889, 5.789], [1.001, 5.579, 7.45], [8.364, 10.526, 3.858], [9.715, 7.514, 6.271], [9.468, 2.271, 4.492], [0.727, 10.57, 8.087], [1.513, 5.867, 1.423], [5.701, 2.664, 0.009], [8.7, 1.656, 9.935], [0.367, 0.16, 2.848], [8.274, 4.531, 4.955], [0.482, 8.553, 1.956], [5.384, 10.473, 4.125], [4.219, 1.941, 5.219], [1.633, 7.105, 4.512], [10.324, 3.164, 6.919], [1.645, 3.07, 8.286], [9.228, 5.388, 1.921], [0.066, 4.086, 10.271], [10.656, 2.697, 2.081], [5.348, 4.335, 5.37], [4.407, 9.012, 6.801], [4.857, 5.33, 0.992], [3.722, 0.276, 9.939], [3.45, 5.487, 3.553], [9.123, 9.268, 8.463], [10.455, 9.667, 5.246], [7.134, 7.369, 0.461], [4.412, 8.033, 1.769], [0.174, 4.906, 4.169], [2.302, 3.369, 2.92], [3.021, 0.62, 2.194], [4.235, 3.425, 8.044], [6.421, 5.509, 2.925], [5.075, 7.205, 4.527], [9.853, 7.131, 10.556], [5.093, 2.757, 2.701], [1.932, 8.115, 7.209], [1.197, 1.326, 4.752], [6.748, 9.866, 9.418], [9.074, 5.226, 8.724], [4.491, 7.812, 9.13], [8.719, 9.891, 0.818], [2.859, 0.88, 7.104], [6.861, 6.479, 6.833], [0.506, 0.501, 0.02], [5.551, 0.735, 7.387]], "Sn": [[7.363, 10.526, 7.605], [4.29, 1.543, 0.969], [5.468, 2.718, 6.651], [1.494, 2.245, 6.435], [6.694, 5.871, 4.973], [8.553, 8.782, 5.024], [8.528, 2.823, 6.148], [3.34, 7.659, 5.566], [4.139, 10.693, 5.752], [8.344, 8.52, 10.152], [3.842, 3.609, 4.155], [9.417, 3.858, 3.228], [0.112, 8.908, 7.213], [6.353, 3.954, 1.486], [6.716, 1.127, 3.448]], "Zn": [[4.717, 9.755, 8.772], [10.132, 2.302, 0.323], [7.878, 6.775, 2.139], [9.918, 0.673, 8.885], [1.196, 8.964, 3.736], [1.878, 10.233, 9.752], [4.207, 9.665, 2.769], [0.205, 6.046, 5.734], [3.159, 1.894, 8.883], [7.348, 0.755, 0.2], [1.905, 4.363, 0.267], [4.456, 4.278, 9.949], [5.208, 7.128, 0.124]]}}, "structure_relaxed_by_dft": {"cubic_cell_side_angstrom": 10.706, "positions_angstrom": {"Ga": [[9.357, 5.29, 0.02], [0.84, 7.377, 0.636], [7.368, 4.638, 8.868], [1.627, 5.465, 3.233], [1.502, 1.709, 2.826], [10.443, 10.136, 1.307], [10.102, 0.581, 4.367], [2.636, 7.21, 8.721], [4.728, 6.478, 2.702], [5.378, 6.758, 7.797], [0.008, 4.318, 8.367], [2.737, 4.649, 7.541]], "O": [[6.008, 0.419, 1.597], [5.813, 5.554, 9.136], [1.702, 8.265, 9.962], [3.742, 6.255, 7.004], [8.869, 0.948, 7.034], [6.888, 1.945, 5.305], [3.1, 2.885, 0.02], [7.132, 9.186, 6.28], [2.791, 5.453, 9.383], [7.952, 7.278, 3.981], [7.739, 2.724, 2.461], [2.975, 9.432, 4.513], [7.692, 4.406, 0.025], [7.173, 3.311, 7.587], [2.505, 3.854, 5.79], [1.011, 5.586, 7.451], [8.364, 10.507, 3.873], [9.709, 7.508, 6.297], [9.466, 2.264, 4.492], [0.741, 10.608, 8.049], [1.523, 5.875, 1.421], [5.755, 2.598, 0.015], [8.689, 1.675, 9.907], [0.366, 0.152, 2.854], [8.27, 4.522, 4.949], [0.458, 8.541, 1.969], [5.406, 10.455, 4.143], [4.231, 1.925, 5.198], [1.629, 7.103, 4.507], [10.329, 3.157, 6.922], [1.659, 3.067, 8.297], [9.22, 5.375, 1.926], [0.069, 4.089, 10.278], [10.655, 2.691, 2.08], [5.348, 4.328, 5.357], [4.429, 8.993, 6.798], [4.849, 5.303, 0.993], [3.712, 0.283, 9.957], [3.451, 5.486, 3.576], [9.148, 9.295, 8.496], [10.461, 9.662, 5.265], [7.112, 7.387, 0.474], [4.394, 8.014, 1.759], [0.168, 4.899, 4.175], [2.296, 3.372, 2.907], [3.028, 0.618, 2.214], [4.256, 3.435, 8.042], [6.429, 5.498, 2.918], [5.085, 7.2, 4.523], [9.821, 7.147, 10.576], [5.086, 2.76, 2.69], [1.933, 8.122, 7.19], [1.205, 1.315, 4.761], [6.736, 9.874, 9.417], [9.085, 5.241, 8.715], [4.469, 7.834, 9.133], [8.691, 9.924, 0.833], [2.896, 0.882, 7.11], [6.872, 6.441, 6.84], [0.49, 0.505, 0.016], [5.56, 0.739, 7.381]], "Sn": [[7.371, 10.544, 7.617], [4.291, 1.539, 0.986], [5.468, 2.716, 6.634], [1.49, 2.214, 6.458], [6.694, 5.862, 4.968], [8.555, 8.77, 5.047], [8.531, 2.826, 6.149], [3.342, 7.654, 5.549], [4.152, 10.68, 5.752], [8.315, 8.553, 10.172], [3.834, 3.595, 4.15], [9.418, 3.85, 3.23], [0.112, 8.914, 7.226], [6.361, 3.94, 1.486], [6.734, 1.1, 3.449]], "Zn": [[4.713, 9.777, 8.78], [10.117, 2.302, 0.32], [7.884, 6.783, 2.136], [9.926, 0.678, 8.887], [1.207, 8.977, 3.73], [1.869, 10.252, 9.741], [4.255, 9.653, 2.755], [0.207, 6.051, 5.735], [3.188, 1.904, 8.889], [7.286, 0.848, 0.179], [1.912, 4.355, 0.285], [4.462, 4.301, 9.934], [5.195, 7.113, 0.11]]}}, "run_times": ["melt and quench on the learned potential PET-MAD-S 1.6 (with VASP's single points, to correct its pressure), 6 runs (96 to 103 atoms): 2,123 to 4,684 s each on 16 vCPUs (AMD EPYC, Intel Xeon).", "r²SCAN+rVV10 relaxation in VASP, 6 runs (96 to 103 atoms): 1,017 to 2,781 s each on 16 vCPUs (AMD EPYC, Intel Xeon).", "r²SCAN response to a field in VASP, 4 runs (96 to 103 atoms): 2,172 to 4,005 s each on 16 vCPUs (AMD EPYC).", "r²SCAN+rVV10 force constants in VASP, 4 runs (96 to 103 atoms): 1,193 to 2,295 s each on 16 vCPUs (AMD EPYC, Intel Xeon).", "r²SCAN+rVV10 elastic constants in VASP, 6 runs (96 to 103 atoms): 2,388 to 3,957 s each on 16 vCPUs (AMD EPYC, Intel Xeon).", "HSE06 levels in VASP, 4 runs (96 to 103 atoms): 274 to 422 s each on 16 vCPUs (AMD EPYC, Intel Xeon).", "r²SCAN optical spectrum in VASP, 4 runs (96 to 103 atoms): 1,122 to 2,092 s each on 16 vCPUs (AMD EPYC, Intel Xeon)."]}